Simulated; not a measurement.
{"formula": "Hf6NbAl5", "space_group": "Cmmm", "property": "relaxed structure and formation energy", "method": {"name": "r²SCAN", "program": "dft", "known_error": "On alloys and other crystals with few anions or none in our tests, it missed measured formation enthalpies by 0.05 eV per atom and volumes by 1.5% on average. Its competing phases and elements may have used any of our builds. Put on one zero, their energies agreed within 0.13 meV per atom in nine of ten, but about one magnetic run in fifty ended in another state."}, "notes": ["A learned potential took the relaxation's first steps, and DFT finished it. No distortion of lower symmetry was looked for, except any that an order of spins or orbitals brings, so the crystal may be unstable against one.", "The values with spin–orbit coupling rest on a further run, with no atom moved. All the others leave it out.", "The hull is built from a list of measured and predicted phases of these elements, in the same method. Most of those were relaxed by a learned potential and then loosely by DFT, which in a few left the potential's cell as it was.", "In our tests the cohesive energies of 22 transition metals missed by 0.4 eV per atom on average, and a compound carries its elements' errors in proportion.", "The states at the Fermi level are averaged over about 0.1 eV.", "A label such as Hf1 counts that element's sites, in the structure's order.", "The formation energy is relative to hcp Hf, bcc Nb and fcc Al.", "Our list of phases has no other structure of this formula, so none was compared."], "structure": {"cell": {"a": 4.294, "b": 13.297, "c": 7.93}, "sites": [["Hf", "4k", 0, 0, 0.2499], ["Hf", "8n", 0, 0.3324, 0.2469], ["Nb", "2b", 0.5, 0, 0], ["Al", "2c", 0.5, 0, 0.5], ["Al", "4i", 0, 0.1611, 0], ["Al", "4j", 0, 0.1692, 0.5]], "relaxed_in": "r²SCAN", "before_relaxation": {"source": "a calculated one from the Alexandria database", "space_group": "Cmmm", "cell": {"a": 4.269, "b": 13.274, "c": 8.077}, "sites": [["Hf", "4k", 0, 0, 0.2482], ["Hf", "8n", 0, 0.3325, 0.2479], ["Nb", "2b", 0.5, 0, 0], ["Al", "2c", 0.5, 0, 0.5], ["Al", "4i", 0, 0.1631, 0], ["Al", "4j", 0, 0.1688, 0.5]]}}, "values": {"formation_energy_eV_per_atom": -0.332, "energy_above_hull_meV_per_atom": 107, "cohesive_energy_eV_per_atom": 5.55, "band_gap_eV": 0.0, "states_at_fermi_level_per_eV_per_atom": 0.61, "unenhanced_sommerfeld_coefficient_mJ_per_K2_per_mol_of_atoms": 1.44, "density_g_per_cm3": 9.53, "volume_Å3_per_atom": 18.87, "magnetic_order": "none", "formation_energy_with_spin_orbit_eV_per_atom": -0.332, "band_gap_with_spin_orbit_eV": 0.0, "states_at_fermi_level_with_spin_orbit_per_eV_per_atom": 0.63, "dimensions_of_bonding": 3, "is_polar": false, "nearest_neighbours_Å": {"Hf–Al": 2.91, "Hf–Nb": 2.92}, "neighbours": {"Hf1": "6 Al (4 at 2.92 and 2 at 3.00 Å), 2 Nb at 2.92 Å and 4 Hf at 3.09 Å [cuboctahedron]", "Hf2": "7 Al at 2.91 to 3.00 Å, 1 Nb at 2.97 Å and 4 Hf (2 at 3.07 and 2 at 3.09 Å) [cuboctahedron]", "Nb": "8 Hf (4 at 2.92 and 4 at 2.97 Å) and 4 Al at 3.03 Å [cuboctahedron]", "Al1": "8 Hf (4 at 2.92 and 4 at 3.00 Å) and 4 Al at 3.11 Å [cuboctahedron]", "Al2": "8 Hf (4 at 2.91, 2 at 2.92 and 2 at 3.00 Å), 2 Nb at 3.03 Å and 2 Al at 3.19 Å [cuboctahedron]", "Al3": "8 Hf (4 at 2.94, 2 at 2.96 and 2 at 3.00 Å) and 4 Al (2 at 3.04 and 2 at 3.11 Å) [cuboctahedron]"}, "lowest_mixture_of_other_formulas": [{"formula": "Hf4Al3", "space_group": "P6/mmm", "share_of_atoms": 0.681, "formation_energy_eV_per_atom": -0.446, "structure_is_from": "the Materials Project"}, {"formula": "Hf2Nb2Al3", "space_group": "P6/mmm", "share_of_atoms": 0.292, "formation_energy_eV_per_atom": -0.462, "structure_is_by_analogy": true}, {"formula": "Hf", "share_of_atoms": 0.028}], "energy_above_that_mixture_meV_per_atom": 107}, "notes_on_the_results": {"notes": ["No lower state came from starting with parallel spins."]}, "run_times": {"relaxation_and_ground_state": ["The learned potential PET-MAD, first guess at the structure, which DFT may not use (12 atoms): 17 s on 4 vCPUs (Intel Xeon).", "r²SCAN single point, 5 runs (12 atoms): from 12 s (144 k-points, light settings) to 42 s (144 k-points, spin-polarised, light settings) on 4 vCPUs, summing to 2.2 min.", "r²SCAN relaxation (12 atoms, 162 k-points, 5 steps): 12 s on 16 vCPUs (Intel Xeon).", "r²SCAN single point with band energies (12 atoms, 216 k-points, bands at 190 k-points): 21 s on 16 vCPUs (Intel Xeon).", "r²SCAN single point with density of states (12 atoms, 96 k-points, 768-point k-mesh for the density of states): 23 s on 16 vCPUs (Intel Xeon).", "r²SCAN+SOC single point with density of states (12 atoms, 96 k-points, 768-point k-mesh for the density of states): 27 s on 16 vCPUs (AMD EPYC).", "Together these used 32 vCPU-minutes."]}}